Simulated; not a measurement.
{"formula": "Ag3InGa2Se6", "space_group": "I-4", "property": "lattice thermal conductivity", "of": {"temperature_K": 600}, "method": {"name": "the phonons' Boltzmann equation with three-phonon, four-phonon and isotope scattering, and wave-like tunnelling between branches, on forces from r²SCAN+rVV10", "program": "The DFT code, phono3py 4.13 and FourPhonon 1.3, with our own scripts for the force constants", "known_error": "In our tests near 300 K, some in PBEsol, crystals that were too anharmonic for this method or had imaginary modes came out at 0.3 to 4 times the measured value."}, "notes": ["In and Ga are ordered here on sites with like surroundings, over which a real sample may mix them at random. The conductivity is the ordered model's. Scattering by disorder is left out, so the disordered alloy's may be several times lower, above all where it mixes unlike masses.", "An element's sites are numbered in the order in which the structure lists them.", "Wavevectors q are in the reciprocal axes of the conventional cell.", "The remaining notes are on the crystal's structure and ground state.", "r²SCAN+rVV10 puts Cu's and Ag's filled d levels too high, so such a compound's gap is typically 0.6 to 1.1 eV too narrow, and can close."], "caution": "Some of these results are doubtful; see the notes after them.", "values": {"conductivity_W_per_m_K": null}, "structure": {"cell": {"a": 6.027, "c": 33.686}, "sites": [["Ag", "2a", 0, 0, 0], ["Ag", "2c", 0, 0.5, 0.25], ["Ag", "4e", 0, 0, 0.3364], ["Ag", "4f", 0, 0.5, 0.5798], ["In", "4e", 0, 0, 0.166], ["Ga", "2b", 0, 0, 0.5], ["Ga", "2d", 0, 0.5, 0.75], ["Ga", "4f", 0, 0.5, 0.0804], ["Se", "8g", 0.2189, 0.2512, 0.46], ["Se", "8g", 0.229, 0.2606, 0.1204], ["Se", "8g", 0.2341, 0.2666, 0.7904]], "relaxed_in": "r²SCAN+rVV10", "starting_structure": "a calculated one from the Materials Project"}, "ground_state": {"method": "r²SCAN+rVV10", "program": "dft", "energy_above_hull_meV_per_atom": 1, "magnetic_order": "none"}, "notes_on_the_results": {"notes": ["The conductivity isn't settled, since in displacements as large as thermal motion's at 600 K the cubic forces are 31.5% of the harmonic ones, and we trust force constants of the lattice at rest only up to 30%. The fitted force constants give no imaginary phonon.", "Its phonons' widths are on average 16.8% of their frequencies, counting none as over 100%, where we trust this perturbation theory only up to 8%. Without four-phonon scattering, whose calculated rates are unsure once they are so high, the mean width would be 9.9%. The solution itself came to 0.34 W/(m K), as a mean over directions. That and the figures below may be far off, and count as no values. In our tests, crystals that were too anharmonic mostly came out at 0.4 to 0.9 times their measured conductivities, but CuI at 4 times. The force constants were fitted to the forces in 70 randomly displaced supercells, with Born charges found by perturbation theory with r²SCAN.", "By direction, the solution came to 0.35 W/(m K) in the plane of a and b, and 0.33 along c.", "The heat capacity is 1.61 MJ/(m³ K). In displacements as large as classical thermal motion's, the cubic forces are 32% of the harmonic ones. The strongest bonds set that figure, which says little of a loosely held atom. Over all the modes, most of which carry little heat, the phonons' widths are on average 16.8% of their frequencies, and would be 9.9% without four-phonon scattering. Four-phonon collisions make 44% of the scattering of those that carry the heat.", "Half of the heat is carried by phonons below 37 cm⁻¹, and nine tenths below 96, in a spectrum that reaches 259. Half is carried by free paths of over 1.1 nm, in modes that hold 2.4% of the heat capacity. Half is carried by phonons that are faster than 1.1 km/s, and half by those that live longer than 1.0 ps. These medians follow whichever modes still carry the heat, so more scattering can raise them.", "By frequency, in steps of 20 cm⁻¹ from zero, the shares of the heat are 20, 35, 14, 7, 16, 3 and 1%, with 4% above 140. By branch, counted from the lowest at each wavevector, the first 6 carry 12, 4, 7, 3, 2 and 2%, and the other 66 together 71%.", "These are the 8 modes with the largest shares of the heat on this mesh of 294 wavevectors, each with its number of equivalent wavevectors, its frequency, speed and lifetime, and their joint share: branch 3 at q = (0, 0, 1/3), ×2, 11 cm⁻¹, 3.4 km/s, 16 ps, 5.2%; branch 10 at q = (1/7, 0, 1/3), ×8, 31 cm⁻¹, 3.0 km/s, 1.5 ps, 4.7%; branch 9 at q = (1/7, 0, 0), ×4, 28 cm⁻¹, 3.4 km/s, 1.5 ps, 3.5%; branch 1 at q = (1/7, 0, 1/3), ×8, 11 cm⁻¹, 1.4 km/s, 4.7 ps, 3.0%; branch 1 at q = (1/7, 0, 2/3), ×8, 12 cm⁻¹, 1.1 km/s, 8.7 ps, 2.7%; branch 9 at q = (0, 0, 2/3), ×2, 22 cm⁻¹, 3.2 km/s, 5.2 ps, 1.9%; branch 11 at q = (1/7, 0, 2/3), ×8, 37 cm⁻¹, 2.5 km/s, 1.1 ps, 1.7%; branch 1 at q = (1/7, 0, 0), ×4, 11 cm⁻¹, 1.4 km/s, 3.5 ps, 1.5%. The modes nearest Γ also stand for the longer waves that the mesh misses, so their shares, and those of the lowest frequencies, depend on the mesh. The four-phonon rates are sampled at random, so the lifetime and share of a mode that is scattered mostly that way can be far off.", "It would be 41% higher without four-phonon scattering, the same with one isotope of each element, and 1% lower by relaxation times, which treat every collision as resisting the flow. Tunnelling between modes gives 69% of it, or 0.24 W/(m K), which is left out of the shares of the heat above. In grains of 100 nm, whose walls scatter every phonon, it is 0.34 W/(m K), or 100% as much. That includes 0.24 W/(m K) of tunnelling, which was calculated again with the walls' scattering added to the modes' widths. Of the heat in those grains, tunnelling aside, half is carried below 37 cm⁻¹ and nine tenths below 97, and the lowest three branches carry 22%. With tunnelling, the conductivity within such a grain is 0.34 W/(m K) along a, 0.34 along b and 0.33 along c. Tunnelling isn't calculated again for the mean values without four-phonon scattering and with one isotope of each element, but is held at 0.24 W/(m K).", "By the fitted force constants, the lowest optical mode at Γ is 16 cm⁻¹, moving the atoms mostly perpendicular to c, with 66% of its kinetic energy on Ag (32% on Ag4 and 28% on Ag3) and 32% on Se (24% on Se2); and the lowest mode of the waves that double the cell, at the zone-boundary point q = (0, 0, 1), is 10 cm⁻¹, moving the atoms mostly perpendicular to c, with 51% of its kinetic energy on Ag (22% on Ag4 and 16% on Ag3) and 37% on Se (14% on Se3 and 13% on Se2). Under 40 cm⁻¹ the fit can be off by tens of cm⁻¹, and can hide a weak instability. A mode can be low because its atoms are heavy, so these shares needn't show which atom is held most loosely.", "At 600 K its phonons are strongly damped. Heat then also shifts their frequencies, which is left out, and can change the value by a third or more.", "A separate calculation of its harmonic spectrum, by frozen waves, found no imaginary mode at its own wavevectors."]}, "run_times": {"this_property": ["Drawing of randomly displaced supercells: 2 s on 4 vCPUs (AMD EPYC).", "r²SCAN+rVV10 single point, 60 runs: from 15 s (72 atoms, 3 k-points) to 2.2 min (120 atoms, 4 k-points) on 16 vCPUs, summing to 44 min.", "r²SCAN+rVV10 single point, 6 runs (120 atoms): from 3 s (2 k-points) to 5 s (8 k-points) on one H100 GPU, summing to 23 s.", "r²SCAN+rVV10 single point, 8 runs: from 47 s (96 atoms, 2 k-points) to 6.9 min (72 atoms, 12 k-points) on 4 vCPUs, summing to 18 min.", "r²SCAN DFPT permittivity and Born charges with their ground state (24 atoms, 72 k-points, further k-points of its own for the field's response): 13 s on one H100 GPU.", "phono3py and FourPhonon, phonon Boltzmann transport with three-phonon scattering and randomly sampled four-phonon processes, after a fit of force constants to given forces (24 atoms, 294 three-phonon q-points): 5.4 min on 16 vCPUs (AMD EPYC).", "Together these used 14 vCPU-hours and 36 s of an H100."]}}